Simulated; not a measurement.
{"formula": "Tc", "space_group": "P6_3/mmc", "property": "the elastic constants, and the bulk, shear and Young's moduli", "method": {"name": "small strains, starting from the crystal as relaxed in rVV10", "program": "VASP 6.6.1", "run_in": "rVV10", "as_run": ["VASP strained the relaxed crystal, in rVV10."], "in_general": "The cell is strained slightly along each independent direction, its atoms are relaxed, and the elastic constants are read from the stresses, in the ground state's own method and magnetic order. The moduli are Hill's means for a dense polycrystal at 0 K. They say how a perfect crystal gives at first, and nothing of when it yields or breaks. Our DFT code, VASP or ABINIT gives the forces and stresses, and our own scripts fit the constants to them. Outside our DFT code they also relax the atoms, and they correct VASP's stress for its cutoff."}, "notes": ["VASP strained the relaxed crystal, in rVV10."], "structure": {"cell": {"a": 2.775, "c": 4.447}, "sites": [["Tc", "2c", "1/3", "2/3", 0.25]], "relaxed_in": "rVV10", "starting_structure": "a measured one from the Crystallography Open Database"}, "values": {"bulk_modulus_in_GPa": 287, "shear_modulus_in_GPa": 130, "Young's_modulus_in_GPa": 340}, "notes_on_the_results": {"notes": ["Elastic constants in GPa (atoms relaxed under strains of about 2%, x along a and y in the plane of a and b): C₁₁ = 466, C₁₂ = 222, C₁₃ = 171, C₃₃ = 525, C₄₄ = 120.", "A polycrystal, by Hill's mean: bulk modulus 287 GPa, shear modulus 130 GPa, Young's modulus 340 GPa, Poisson's ratio 0.30."]}, "run_times": {"this_calculation": ["The learned potential PET-OMat, finite-difference Hessian to precondition DFT's relaxation, 4 runs (2 atoms): 1 to 9 s each on 4 vCPUs (AMD EPYC), summing to 19 s.", "VASP, rVV10 relaxation in a fixed cell for the elastic constants, 4 runs (2 atoms, 15,138 k-points): from 80 s (1 step) to 42 min (10 steps) on 16 vCPUs, summing to 68 min.", "Together these used 18 vCPU-hours."]}}